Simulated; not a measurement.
{"title": "the first reaction of F₂ near the Si–Si back bond of (*Ge)(*GeH)(*Si)SiH, on Si₀.₅Ge₀.₅(100)-(2×1), with one H on each dimer atom, at site 2", "sort": "an etchant's first reaction at a bond", "process": "chemical etching, by neutral molecules or atoms in a vacuum, with no ions, light or solvent", "equation": "the surface + F₂(g) → 2 F (together on its neighbour Si42), with the surface's Si37–Si42 and Si42–Ge50 parted, and Si37–Ge50 formed", "notation": "A star marks an atom that is bound to the rest of the solid, a dot a dangling bond, and (g) one molecule or atom in the gas.", "surface": "Si₀.₅Ge₀.₅(100)-(2×1), with one H on each dimer atom.", "molecules": ["F₂, fluorine"], "method": {"slab": "The slab was cut from the bulk crystal, with 7 atomic layers and an H-capped back. The lowest 2 layers and their H are held. For this record DFT relaxed all but the 32 held atoms of the slab's 80 (Ge₂₈Si₂₈H₂₄), in a periodic cell of 11.07 by 11.07 Å at 90° (1.22 nm²) that is 25 Å high. The cell's sides and the held atoms' places were set beforehand, with our DFT code, another plane-wave PAW code.", "dft": "Plane-wave PAW DFT in VASP 6.6.1, with a cutoff of 500 eV, a 2×2 mesh of k-points shifted from Γ by 0.5 and 0.5 of a step, Gaussian smearing of 0.01 eV and a dipole correction. Each gas is one molecule in a box, at the same cutoff. The PAW datasets are VASP's F_GW_new, Ge_GW, H_GW and Si, whose projectors are applied in real space on slabs. Structures were converged on r²SCAN+rVV10's own forces, to 0.03 eV/Å unless a doubt says otherwise, by our optimiser, in which a learned potential only chooses the next point. Each energy is then a single point from a fresh start, with its total moment held at a whole number. Where a closed shell on a slab had orbitals that polarise easily, or a narrow gap, a start with opposed moments was tried too, and a triplet if that won, if the gap was narrow or, in r²SCAN+rVV10, if one atom had filled and empty levels close together. A molecule with a small gap was tried at other total moments. Other methods began from r²SCAN+rVV10's moments, and on a slab kept an open shell's total. The lowest state is given, and that search can miss a lower one. The values in HSE06-D3(BJ), rev-vdW-DF2 and RPBE are such single points on r²SCAN+rVV10's structures, and not those methods' own minima or saddles. RPBE has no dispersion term, so can put a state that dispersion binds, as it does a large adsorbed molecule, far too high. The values on a finer k-mesh are single points on the same structures. Short launches in RPBE start each run, seed its spins, and print the charges of r²SCAN+rVV10's orbitals, which they then hold still. Their energies and forces, of which VASP can warn, aren't used. HSE06's exact exchange is on VASP's coarser grid (PRECFOCK = Fast), which by an estimate puts about 1% of such cases off by 0.02 to 0.05 eV, or over 10% of a small value.", "search": "Paths were searched with the potential PET-MAD (PET-MAD-S 1.6, learned from r²SCAN without spin), with D3(BJ) added. From 3 choices of reacting atoms it relaxed 80 poses with the bonds half made, tried to climb from 16 of them to saddles, and drove the bonds from 10 other starts, and found 10 paths, repeats included. The choices were of these sorts: end on; side on. One of the lowest paths was then tried in DFT. A lower path, or another reaction altogether, may exist. Any barrier between the gas and the path's start wasn't searched for in DFT. Beside those counts, a second search from 40 new starts, with another learned potential, offered DFT no further path. Paths that begin after some other reaction were refused.", "zero_point_terms": "They are harmonic, from the vibrations of 12 atoms at and around the reacting bonds, with all the others held. DFT's are from central differences of 0.03 Å, which soften the turning of an X–H, so that a free H₂'s or HF's reads up to about 200i cm⁻¹. "}, "known_errors": ["Where 17 saddles from the same search were set against experiments, mostly for small molecules on silicon and metals, r²SCAN+rVV10's energy from the gas was off by 0.38 eV on average (70% of their mean size), and too low in 16. Against seven measured activation energies of eliminations from silanes, halodisilanes and germanes in the gas, r²SCAN+rVV10 with zero-point terms was off by 0.18 eV on average (8%), and missed our mark on the changes between like reactions (0.28 eV off, or about 100% of their mean size). On those molecules ωB97M-V (7%) and CCSD(T) (5%) met our marks. The highest step of one atom's removal didn't predict the measured activation energies of eight whole etches of Si and SiO₂, and missed our mark. Three of those, all by halogens or their atoms, had a stage for which no path to a stable product was found, and the other five were off by 0.8 eV on average (about 80%). These checks, and any counts of repeated searches, are from calculations in our DFT code, another code. The quickest 26 of 28 steps that were searched afresh in both codes had the same sort of outcome, though in one a search found only a part of the path. Their r²SCAN+rVV10 barriers and other energies differed by a mean 0.018 eV (under 2%), and by at most 0.05 eV but for two reaction energies (0.13 and 0.28 eV), whose searches probably found different products. The other 2 weren't compared.", "In a random 44 steps with a whole barrier, a harder search from another seed moved that by a mean 0.04 eV (3%), and lowered no highest saddle by over 0.05 eV, but in two it found only a barrier 0.3 or 0.5 eV (5 or 48%) higher. Of eight with a partial or stray path, it lowered one by 1.05 eV (75% of those barriers' mean). Of 11 with no barrier, it gave a saddle in one. ", "Energies are electronic ones, extrapolated to no smearing, with no zero-point, thermal or entropy terms and no spin–orbit coupling. They hold for this slab and coverage, and the slab's size wasn't varied for this case.", "Only this bond was searched, so the etchant may react more easily at another. "], "doubts": ["The alloy is one random arrangement, with each layer half Ge and every dimer Si–Ge, whereas Ge gathers at a real face.", "Some of these results are doubtful; see the notes after them."], "reacting_bonds": {"mechanism_searched": "A search for the cleavage of just this bond found no path from the whole etchant and surface. So this one asked only for one F–F bond's parting beside it, and the equation tells what followed.", "how_the_search_began": "side on", "bonds_to_break": ["F81–F82"], "pairs_that_the_search_drew_together": ["Si49–F81", "Si42–F82"], "bonds_free_to_break_or_stay": ["Si49–Si42"]}, "outcome": "No barrier was found along this path. DFT followed it downhill to the reacted state. It starts 0.13 eV below the reactants apart, with the gas's nearest atom 2.8 Å from one of the surface's.", "values": [{"quantity": "barrier from the path's start to its end", "definition": "No saddle was found, in r²SCAN+rVV10. The other methods didn't test that.", "eV": {"r²SCAN+rVV10": 0.0}}, {"quantity": "reaction energy", "definition": "The energy of the path's end less that of the reactants apart. It's negative where the step releases energy. The product is the minimum in which this path ends, and may not be the lowest.", "eV": {"r²SCAN+rVV10": -6.0, "HSE06-D3(BJ)": -5.76, "rev-vdW-DF2": -5.7, "RPBE": -4.89, "r²SCAN+rVV10 on a finer k-mesh": -5.99}, "agreement": "The slab's 3 methods with dispersion agree on the sign, and span 0.30 eV, or 5% of r²SCAN+rVV10's value. RPBE, without dispersion, has the same sign as r²SCAN+rVV10.", "zero_point_term_to_add_eV": {"r²SCAN+rVV10": 0.06}}], "states": {"about": "All of these are r²SCAN+rVV10's, unless a key names another method. An atom's number is its place in the cell, and a bonded neighbour is any atom within about 1.3 times the sum of the covalent radii, which at a saddle can be a mere contact. Energies count from the surface before the step, with any arriving gas far away. Stiff vibrations are the harmonic ones above 1300 cm⁻¹, of the atoms around the reacting bonds alone. A slab's gap and edges are those of the whole thin slab at its k-points, surface states and underside included, so they aren't the material's own. Those points omit Γ, so they can overstate even the slab's gap, and serve only to compare states. Where a molecule has no bound empty level, its LUMO is a state of its box. The dipole is the whole cell's, and is positive where its positive end is on top. Bader's charges are left out where their basins were doubtful, and on a slab with covalent bonds between like atoms, where their signs can mislead. Hirshfeld's are on another scale, and are usually several times smaller. ", "in_order": [{"state": "the surface before the step", "is": "a minimum", "lengths_Å": {"Si49–Si42": 2.36}, "stiff_vibrations_per_cm": [2078, 2085, 2156], "bonded_neighbours_Å": {"Si42": "Si37 2.36, Si49 2.36, Si34 2.39, Ge50 2.41", "Si49": "H73 1.49, Si42 2.36, Ge41 2.40, Ge52 2.45"}, "hirshfeld_charges_e": {"Si42": 0.0, "Si49": 0.08}, "gap_eV": {"r²SCAN+rVV10": 1.68, "HSE06-D3(BJ)": 2.07}, "band_edges_from_the_vacuum_eV": {"r²SCAN+rVV10": {"highest_filled": -5.06, "lowest_empty": -3.38}, "HSE06-D3(BJ)": {"highest_filled": -5.27, "lowest_empty": -3.2}}, "dipole_e_Å": 0.01}, {"state": "the arriving gas", "is": "a molecule of F₂", "lengths_Å": {"F81–F82": 1.4}, "bonded_neighbours_Å": {"F81": "F82 1.40", "F82": "F81 1.40"}, "hirshfeld_charges_e": {"F81": 0.0, "F82": 0.0}, "homo_lumo_gap_eV": {"r²SCAN+rVV10": 4.66, "HSE06-D3(BJ)": 7.13}}, {"state": "the path's start", "is": "no minimum, but the point from which DFT's free relaxation began, as the potential's search placed it", "energy_eV": -0.13, "lengths_Å": {"F81–F82": 1.56, "Si49–F81": 4.17, "Si42–F82": 4.91, "Si49–Si42": 2.36}}, {"state": "the path's end", "is": "a minimum", "energy_eV": -6.0, "lengths_Å": {"F81–F82": 2.43, "Si49–F81": 2.84, "Si42–F82": 1.61, "Si49–Si42": 2.36}, "stiff_vibrations_per_cm": [2080, 2124, 2140], "bonded_neighbours_Å": {"Si42": "F82 1.61, F81 1.63, Si49 2.36, Si34 2.42", "Si49": "H73 1.50, Si42 2.36, Ge41 2.41, Ge52 2.44", "F81": "Si42 1.63", "F82": "Si42 1.61"}, "hirshfeld_charges_e": {"Si42": 0.29, "Si49": 0.07, "F81": -0.16, "F82": -0.18}, "gap_eV": {"r²SCAN+rVV10": 1.62, "HSE06-D3(BJ)": 2.01}, "dipole_e_Å": -0.09, "other_bonds_since_the_reactants": "Si37–Ge50 and Si42–F81 formed, and Si37–Si42 and Si42–Ge50 parted"}]}, "structures": {"about": "Positions in Å of the reacting groups and the atoms that hold them, with the vacuum along +z. The minima and saddles are r²SCAN+rVV10's. The slab is periodic in its plane, so two bonded atoms may be printed a cell apart.", "the path's start": "Si34 5.54 8.30 12.67; Si37 8.27 5.55 12.38; Ge41 4.23 4.08 13.99; Si42 6.99 6.84 13.88; Si49 6.06 5.09 15.17; Ge50 8.79 7.79 15.17; Ge52 7.77 3.33 15.20; H73 5.71 5.52 16.56; F81 4.60 7.12 18.51; F82 5.97 7.85 18.57", "the path's end": "Si34 5.40 8.29 12.73; Si37 8.46 5.66 12.53; Ge41 4.18 3.95 13.95; Si42 5.62 7.10 14.82; Si49 5.99 4.82 15.30; Ge50 8.80 7.29 14.43; Ge52 7.85 3.25 15.14; H73 5.55 4.79 16.74; F81 4.04 6.87 15.15; F82 5.90 8.22 15.95"}, "notes_on_the_results": {"doubts": ["By the path's end, Si37–Si42 and Si42–Ge50 parted too. The search didn't ask for that, and the energies include it."]}, "run_times": ["search for the step's paths with the learned potential PET-MAD and D3(BJ), 2 runs (82 atoms): 280 to 5,381 s each on 16 vCPUs (AMD EPYC, Intel Xeon).", "starts for a second search with the learned potential PET-MAD and D3(BJ), 2 runs (82 atoms): 146 to 184 s each on 8 vCPUs (AMD EPYC, Intel Xeon).", "searches for saddles and their ends with a learned potential, and not DFT, 2 runs (82 atoms): 107 to 294 s each on one shared H100.", "search for the lowest product with the learned potential PET-MAD and D3(BJ) (82 atoms): 215 s on 16 vCPUs (AMD EPYC).", "r²SCAN+rVV10 relaxation in VASP, with the learned potential PET-MAD choosing the steps, 4 runs (80 to 82 atoms): 236 to 531 s each on 32 vCPUs (AMD EPYC).", "r²SCAN+rVV10 single point in VASP, after a rough start in RPBE, 12 runs (80 to 82 atoms): 203 to 8,589 s each on 32 vCPUs (AMD EPYC, Intel Xeon).", "r²SCAN+rVV10 relaxation of a molecule in VASP, with the learned potential PET-MAD choosing the steps (2 atoms): 123 s on 8 vCPUs (AMD EPYC).", "r²SCAN+rVV10 single point of a molecule in VASP, after a rough start in RPBE, 2 runs (2 atoms): 45 to 95 s each on 8 vCPUs (AMD EPYC).", "rev-vdW-DF2 single point of a molecule in VASP, after a rough start in RPBE (2 atoms): 82 s on 8 vCPUs (AMD EPYC).", "RPBE single point of a molecule in VASP, after a rough start in RPBE (2 atoms): 48 s on 8 vCPUs (AMD EPYC).", "HSE06-D3(BJ) single point of a molecule in VASP, after a rough start in RPBE (2 atoms): 30 s on 8 vCPUs (AMD EPYC).", "rev-vdW-DF2 single point in VASP, after a rough start in RPBE, 4 runs (80 to 82 atoms): 162 to 286 s each on 16 vCPUs (AMD EPYC, Intel Xeon).", "RPBE single point in VASP, after a rough start in RPBE, 4 runs (80 to 82 atoms): 114 to 279 s each on 16 vCPUs (AMD EPYC, Intel Xeon).", "HSE06-D3(BJ) single point in VASP, after a rough start in RPBE, 4 runs (80 to 82 atoms): 539 to 1,582 s each on 32 vCPUs (AMD EPYC).", "r²SCAN+rVV10 force constants by finite differences in VASP, 4 runs (80 to 82 atoms): 4,118 to 9,054 s each on 32 vCPUs (AMD EPYC, Intel Xeon).", "r²SCAN+rVV10 force constants by finite differences in VASP (2 atoms): 323 s on 8 vCPUs (AMD EPYC).", "r²SCAN+rVV10 search for saddles and their ends in VASP, with the learned potential PET-MAD choosing the steps, 2 runs (82 atoms): 7,808 to 39,197 s each on 32 vCPUs (Intel Xeon).", "search for open lines to the bond with the learned potential PET-MAD and D3(BJ) (82 atoms): 451 s on 16 vCPUs (AMD EPYC).", "search for an intact product with the learned potential PET-MAD and D3(BJ) (82 atoms): 249 s on 16 vCPUs (AMD EPYC)."]}